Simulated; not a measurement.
{"formula": "GdAlO3", "space_group": "R-3c", "property": "magnetic ground state among collinear orders", "method": {"name": "r²SCAN", "program": "dft", "known_error": "On compounds whose moments are Gd's in our tests, it told rightly whether a magnet has a net moment or is an antiferromagnet in 74 of 88, and gave a net moment to 14 of the 68 antiferromagnets. Its competing phases and elements may have used one too. Put on one zero, their energies agreed within 0.13 meV per atom in nine of ten, but about one magnetic run in fifty ended in another state."}, "notes": ["The moments are spins alone, and a site's is that within a sphere whose radius is about 0.4 of its atom's shortest bond.", "The gap in r²SCAN is typically 20 to 30% too narrow, by our tests."], "caution": "Some of these results are doubtful; see the notes after them.", "structure": {"cell": {"a": 5.29, "c": 12.74}, "sites": [["Gd", "6a", 0, 0, 0.25], ["Al", "6b", 0, 0, 0], ["O", "18e", 0.4347, 0, 0.25]], "relaxed_in": "r²SCAN", "starting_structure": "a calculated one from the Open Quantum Materials Database"}, "values": {"magnetic_order": "antiferromagnetic", "kind_of_order_is_decided_in_this_method": true, "net_moment_μB_per_formula_unit": 0.0, "site_moments_μB": {"Gd": [6.87, -6.87]}, "list_of_orders": [{"order": "the ground state's order (spins opposed in all of the Gd–Gd pairs at 3.72 Å, none at 5.23 Å and none at 5.29 Å)", "energy_meV_per_magnetic_atom": -2.3}, {"order": "spins opposed in 2/3 of the Gd–Gd pairs at 3.72 Å, 2/3 at 5.23 Å and 2/3 at 5.29 Å", "energy_meV_per_magnetic_atom": -1.3}, {"order": "spins opposed in half of the Gd–Gd pairs at 3.72 Å, all at 5.23 Å and none at 5.29 Å", "energy_meV_per_magnetic_atom": -1.3}, {"order": "spins opposed in half of the Gd–Gd pairs at 3.72 Å, 1/3 at 5.23 Å and 2/3 at 5.29 Å", "energy_meV_per_magnetic_atom": -0.9}, {"order": "parallel spins", "energy_meV_per_magnetic_atom": 0}]}, "ground_state": {"method": "r²SCAN", "program": "dft", "energy_above_hull_meV_per_atom": 10}, "notes_on_the_results": {"notes": ["By their coarse meshes of k-points, the list's energies can be several meV off.", "The crystal lies 10 meV per atom above another structure of this formula, a measured one (COD 2014561) in space group Pnma.", "Spins are opposed in all of the Gd–Gd pairs at 3.72 Å and in none at 5.23 Å. The spins form alternating (101) layers, 2.2 Å apart. The pairs that O bridges at over 140° are Gd–O–Gd at 5.23 Å (165°) and 5.29 Å (180°), all parallel.", "This is the lowest state found from six collinear starts. The list's distances and energies, per Gd, are from rougher runs with fewer k-points, on the structure relaxed from parallel spins. With the full k-points, and relaxed only where that promised a gain, this state lies 2.3 meV per Gd below parallel spins. Relaxing this order promised next to no gain, so its structure is the one to which the parallel start relaxed. The list leaves out further states, from −0.6 up."]}}